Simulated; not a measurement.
{"material": "amorphous Al₇₀Zr₂₄Si₆ oxide", "nominal_atomic_percent": {"Al": 26.42, "O": 62.26, "Si": 2.26, "Zr": 9.06}, "how_its_cells_were_made": "The learned potential PET-MAD-S 1.6 cooled 6 melts of about 98 atoms (starting temperature 3300 to 3900 K) at 72 to 87 K/ps, with its pressure corrected to DFT's, to 45% of their starting temperature, and then to 300 K in a few ps. VASP, in r²SCAN+rVV10 without spin, then relaxed each glass's atoms and volume at 0 K. Springs kept the hot anions from pairing. So fast a quench leaves more disorder than a real glass has, and the composition may really crystallise or unmix.", "cell": "Number 4 of 6. One cell's values scatter about the glass's.", "atoms_in_the_cell": {"Al": 26, "O": 61, "Si": 2, "Zr": 9}, "structure": {"method": "A learned potential's quench, last relaxed in r²SCAN+rVV10 by our DFT code.", "cubic_cell_side_angstrom": 10.304, "positions_angstrom": {"Al": [[6.64, 8.43, 1.59], [2.2, 9.43, 7.35], [5.44, 2.42, 3.1], [0.78, 3.93, 3.78], [3.37, 3.84, 7.67], [0.38, 4.26, 8.38], [4.39, 0.0, 5.15], [4.24, 4.99, 1.65], [8.75, 0.43, 1.78], [3.4, 3.32, 4.47], [1.31, 1.06, 1.96], [5.26, 10.26, 8.12], [6.27, 5.45, 5.06], [3.49, 7.67, 1.5], [9.35, 2.64, 6.18], [7.36, 0.84, 4.71], [0.78, 1.61, 8.62], [6.58, 8.54, 4.78], [1.4, 1.26, 5.37], [4.31, 10.27, 2.47], [6.42, 5.91, 9.7], [0.89, 7.12, 6.57], [0.39, 8.38, 1.61], [3.03, 10.17, 10.02], [8.69, 7.2, 9.74], [3.34, 6.22, 4.21]], "O": [[6.64, 3.12, 1.83], [5.2, 0.89, 6.58], [0.21, 1.38, 6.71], [1.37, 1.9, 0.09], [8.79, 7.85, 8.07], [1.13, 4.6, 10.14], [9.77, 4.98, 2.92], [4.53, 3.96, 3.18], [0.59, 8.93, 6.29], [5.19, 1.3, 1.74], [7.32, 5.03, 3.72], [2.82, 0.3, 1.46], [1.94, 7.97, 2.38], [9.83, 6.47, 5.58], [9.35, 0.61, 9.0], [3.97, 9.12, 7.94], [6.91, 9.8, 8.19], [4.53, 0.75, 9.55], [1.77, 2.87, 4.97], [5.54, 4.8, 0.39], [5.09, 8.58, 5.75], [0.1, 10.13, 1.47], [3.23, 6.11, 0.61], [6.61, 2.52, 4.46], [4.23, 6.52, 2.73], [7.3, 6.89, 5.51], [2.29, 7.2, 5.29], [4.05, 1.61, 4.06], [9.98, 8.12, 3.23], [3.5, 9.37, 3.8], [1.08, 0.55, 3.77], [2.13, 7.71, 7.76], [2.29, 4.89, 3.91], [7.93, 9.56, 5.44], [2.64, 0.1, 5.91], [1.82, 0.17, 8.68], [1.2, 2.94, 2.23], [5.76, 6.63, 8.25], [9.63, 3.09, 4.53], [9.75, 2.92, 9.02], [6.89, 4.55, 6.47], [9.5, 4.16, 6.97], [7.13, 7.82, 3.2], [0.39, 6.01, 8.01], [2.68, 8.42, 10.28], [7.11, 2.29, 9.21], [8.12, 5.57, 9.13], [1.77, 3.13, 7.99], [4.17, 3.49, 6.09], [10.26, 7.39, 0.23], [8.85, 2.03, 0.97], [4.83, 3.21, 8.47], [3.16, 5.53, 8.05], [5.94, 10.18, 4.03], [4.9, 8.81, 1.53], [7.68, 9.67, 1.07], [8.42, 1.16, 3.32], [7.9, 1.65, 6.41], [4.65, 5.98, 5.38], [7.16, 7.2, 0.4], [3.4, 3.49, 0.82]], "Si": [[8.64, 1.95, 9.66], [1.78, 3.35, 0.69]], "Zr": [[8.24, 3.33, 2.95], [8.42, 5.91, 7.1], [6.02, 2.74, 6.86], [1.57, 8.89, 4.22], [1.9, 6.61, 9.52], [5.4, 2.58, 0.14], [8.62, 9.78, 7.36], [4.27, 7.19, 7.14], [8.8, 6.59, 3.82]]}}, "density": {"method": "The volume that VASP's r²SCAN+rVV10 gave after the learned potential's quench.", "known_error": "It was 4% from the measured density (root mean square) in 45 oxide glasses and dense films.", "g_per_cm3": 3.88}, "thermal_conductivity": {"method": "Calculated by the harmonic theory of Allen and Feldman, in r²SCAN+rVV10 without spin, by our plane-wave PAW DFT code. That relaxed the cell's atoms again at its volume, to 0.003 eV/Å, and found its force constants by perturbation theory, at 500 eV and Γ. They were interpolated to 4×4×4 wavevectors, with the long-ranged forces of the Born charges. A mode's diffusivity sums its couplings to the others by the heat flux, and we gave that sum's delta function a Gaussian's standard deviation of 1.5 meV, which is four spacings of the lower half of the modes. The modes have Bose–Einstein statistics, and the structure is frozen at every temperature. Anharmonicity, the long free paths of sound waves, any electrons' heat and a film's interfaces are left out.", "known_error": "It usually reads low, and it failed its check on films. For about 55 bulk oxide glasses at room temperature, it gave a median 0.8 of the measured value, and 0.65 to 1.1 for eight in ten. About a quarter of those were measured as diffusivities, which we multiplied by our own heat capacities. For 19 oxide and nitride films the median was 0.8 too, but that range was 0.5 to 1.6, and it predicted the changes between one laboratory's films no better than assuming none. In–Zn and In–Ga–Zn oxides read 0.45 to 0.75, and no oxide of Hf or Zr could be checked. Other temperatures are nearly unchecked, and the cold values can be much lower still, as Si₃N₄'s was at 100 K.", "at_300_k_w_per_m_k": 1.24, "along_x_y_and_z_at_300_k_w_per_m_k": [1.23, 1.22, 1.28], "by_temperature_w_per_m_k": {"100 K": 0.497, "150 K": 0.767, "200 K": 0.975, "250 K": 1.13, "300 K": 1.24, "400 K": 1.39, "500 K": 1.48, "600 K": 1.53}}, "dielectric_response": {"method": "Perturbation theory in r²SCAN+rVV10 by our DFT code, on a shifted 2×2×2 mesh, with the ions' part from the harmonic modes at Γ. One soft mode can dominate that part in a cell.", "known_error": "These weren't themselves checked against measurements. In 356 oxide cells both constants were a median 2% above those of a method in VASP, whose static constant erred by about 25% against measured oxides. That one was 1.6 to 1.8 times too high for five of nine films with much La or Zr, and only 0.4 to 0.6 of the four highest measured constants, those of Nb₂O₅, SrTa₂O₆, LaLuO₃ and a bismuth borate.", "electronic_dielectric_constant": 3.33, "static_dielectric_constant": 12.0, "mean_born_charges_e": {"Al": 2.88, "O": -2.04, "Si": 3.4, "Zr": 4.72}}, "run_times": ["r²SCAN+rVV10 relaxation, perturbation theory with a field and Allen–Feldman sums in our DFT code (98 atoms): 402 s on 16 vCPUs (AMD EPYC)."]}